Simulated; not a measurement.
{"material": "amorphous SiO₂/largely crystalline HfO₂ with an oxide layer of 50% Al and 50% Ta, at 10.9×10¹⁴ cations/cm²", "family": "thinner and thicker dipole layers between amorphous silica and largely crystalline hafnia", "design": {"dopant": "Ta", "codopant": "Al", "share": 50, "cations": 12}, "added_cations_1e14_per_cm2": {"Al": 5.44, "Ta": 5.44}, "method": "Learned potentials made this structure. NEP89 quenched the two films, and PET-MAD relaxed them, and then, with every mass set to 25 u, melted the middle of the stack at 5000 K, held it at 3200 K for 4.5 ps, cooled it to 1400 K in 9 ps and then to 100 K, and relaxed it. r²SCAN at 500 eV (PAW, Γ point, dipole correction) then relaxed it for up to 12 steps, towards 0.12 eV/Å. Atoms tagged 0 stayed where the potentials put them, and those tagged 2 moved as one body. The undoped stacks' and crystalline oxides' values were calculated beforehand in the DFT code, with the same PAW files. A threshold shift is the vacuum step of a blank, which is the same stack with a layer of HfO₂, less this stack's. The blank's layer has as many cations as this one. What HSE06 adds to the blank is taken from a blank with eight. No cell was tested for whether bonds still join the silica to the hafnia.", "check_against_measurements": "At this dose the method failed its check. With La, Al and Y, mean shifts from the blank were 0.37 V off, where predicting no shift gives 0.29, though the three came out in the measured order. From the stack with no layer, which wasn't the check's zero, they were 0.20 V off. The measured values were interpolated or scaled from other doses, and the other elements and quantities are unchecked at this one. Measured with Al alone, in other stacks: +40 mV for each 10¹⁴/cm² (Suarez-Segovia et al., IEEE Electron Device Letters), and +0.12 V for 0.56 nm of its oxide (Zheng et al., IEEE Transactions on Electron Devices, 2022). Measured with Ta alone, in other stacks: about +0.1 V from a cap of unknown dose (Sato et al., VLSI Symposium 2008).", "limits": "There is no silicon channel, gate metal or fixed charge, and the layer was put at the interface by hand. The potentials have no explicit long-range electrostatics. PET-MAD's energies favour large dipoles more than r²SCAN's do, so it probably exaggerates differences between layers. The slab's free faces can set its gap. The melt's height is fixed by an assumed volume for each oxide, which the added thickness mostly repeats.", "note": "This is one small glass. Its step scatters from glass to glass by 0.6 to 1.2 V, depending on the layer, so only the mean of many is a prediction. A state's shares are as the DFT code divides it among the atoms, and another division would give other shares.", "zero_of_the_shifts": "The blank only adds HfO₂ to HfO₂, which should shift nothing, yet its vacuum step lies 0.41 ± 0.05 V from that of the stack with no layer, for an unknown cause. So the zero of these shifts is unsure by about that much, and those from the blank were mostly more negative than the measured ones.", "threshold_shift_of_all_cells_V": {"mean": 0.024, "standard_error": 0.073, "cells": 128, "mean_from_the_stack_with_no_layer": 0.434}, "r2SCAN": {"vacuum_step_hafnia_less_silica_eV": -2.092, "slab_gap_eV": 3.566, "highest_filled_state_shares": {"O": 0.94, "Si": 0.0, "Hf": 0.05, "Al": 0.0, "Ta": 0.0}, "lowest_empty_state_shares": {"O": 0.36, "Si": 0.01, "Hf": 0.05, "Al": 0.01, "Ta": 0.58}, "threshold_shift_V": 0.176, "largest_force_left_eV_per_angstrom": 0.095, "dopants": {"Al": {"effective_coordination_number": 4.26, "oxygen_bond_angstrom": 1.813, "share_of_its_oxygens_on_Si": 0.4, "share_of_its_oxygens_on_Hf": 0.45}, "Ta": {"effective_coordination_number": 5.08, "oxygen_bond_angstrom": 1.94, "share_of_its_oxygens_on_Si": 0.3, "share_of_its_oxygens_on_Hf": 0.63}}, "Si_O_Si_bridges": 41, "oxygens_on_one_Si": 14, "O_O_bonds": 0}, "structure_from_the_learned_potentials": {"cell_angstrom": [10.5, 10.5, 30.0], "elements": "O Si Si Si O O O Si O O O Si Si O Si O Si Si Si O Si O O Si O O O Si Si O O O O O Si O O Si O O Si O O O O Si O O Si O O O O Si O Si O O O Si Si O O Si O O O O O O O O O O O O O O O Hf O O O Hf O O O Hf O O Hf O Hf O O O O Hf O O O Hf O O Hf O O Hf Hf Hf O O O Hf O Hf O O O O O Hf Hf Hf Hf O O O Hf Hf O O Hf O O O Hf Hf Hf O Hf O O O Al O Ta Al O O O O O O O Al O O O O Al Ta Ta Ta O O O O Ta O O O O Ta Al Al O O O O", "tags": "001111000001101110010001101001100011101001111100110101001111100011011110122121111112121212212111211222211221211221212212121221111222122211212221111111111111111111111111111111111111", "positions_angstrom": [[3.377, 3.662, 5.684], [4.443, 4.417, 6.668], [7.013, 6.425, 8.846], [0.775, 9.919, 13.23], [6.407, 5.63, 15.083], [9.691, 7.505, 11.757], [4.053, 10.207, 8.133], [3.452, 9.07, 7.13], [10.32, 10.194, 5.498], [0.429, 7.787, 6.781], [9.6, 4.135, 6.996], [3.97, 1.087, 14.472], [5.351, 0.064, 8.992], [0.727, 4.237, 5.04], [6.773, 1.759, 14.93], [2.97, 4.308, 15.936], [0.704, 7.575, 11.251], [1.226, 7.245, 8.129], [0.24, 4.218, 8.114], [1.364, 6.116, 11.623], [5.361, 7.169, 6.612], [0.87, 9.965, 7.953], [9.397, 2.346, 5.007], [7.963, 9.149, 9.724], [0.549, 1.335, 9.843], [4.699, 8.564, 6.226], [9.151, 10.097, 9.164], [9.644, 3.925, 5.409], [10.428, 0.563, 8.628], [5.956, 1.586, 8.754], [8.03, 7.494, 9.526], [4.219, 6.012, 6.545], [7.773, 5.666, 7.64], [6.551, 6.678, 5.62], [1.787, 2.167, 12.891], [4.945, 3.172, 10.626], [1.666, 3.312, 11.617], [0.819, 9.331, 6.452], [5.323, 5.291, 17.54], [2.749, 7.837, 7.968], [1.814, 3.294, 5.887], [7.786, 9.345, 11.336], [3.26, 1.564, 13.096], [3.009, 1.491, 15.749], [5.296, 2.056, 14.439], [2.004, 4.515, 14.601], [6.019, 4.172, 6.275], [0.948, 5.666, 8.226], [5.75, 1.823, 10.377], [4.917, 0.417, 10.555], [9.992, 1.498, 7.374], [9.715, 9.561, 13.604], [1.41, 1.772, 5.476], [4.682, 4.456, 9.678], [2.364, 9.515, 6.002], [7.235, 5.285, 6.13], [4.54, 10.093, 14.685], [3.47, 5.143, 10.543], [0.814, 7.779, 9.645], [2.406, 4.918, 11.729], [7.91, 2.568, 12.307], [4.112, 3.984, 8.193], [5.928, 7.349, 8.14], [10.37, 1.303, 5.793], [7.12, 1.727, 11.2], [1.317, 3.03, 14.2], [1.483, 3.366, 7.485], [6.607, 9.584, 8.95], [0.807, 0.949, 12.536], [7.037, 3.9, 12.583], [6.07, 5.34, 9.667], [8.346, 4.826, 5.014], [1.558, 7.376, 21.224], [3.401, 5.369, 23.176], [10.4, 0.118, 23.173], [8.576, 1.569, 21.214], [6.9, 7.896, 22.985], [4.997, 3.988, 21.009], [9.923, 4.304, 19.071], [10.137, 3.297, 20.976], [5.213, 6.737, 21.407], [0.311, 9.648, 19.969], [5.55, 8.989, 20.36], [10.401, 3.895, 24.561], [10.143, 7.156, 19.151], [8.649, 2.601, 24.933], [1.531, 10.124, 17.492], [1.65, 1.232, 23.455], [1.508, 4.106, 21.091], [5.15, 7.854, 24.941], [3.401, 3.893, 24.558], [7.422, 6.563, 19.048], [5.152, 1.23, 23.455], [1.428, 2.129, 17.5], [0.009, 1.803, 19.528], [10.064, 8.283, 15.928], [3.399, 2.642, 22.972], [6.698, 6.463, 16.93], [9.228, 9.827, 17.779], [1.654, 5.041, 24.992], [3.4, 0.115, 23.169], [8.65, 6.487, 23.472], [1.65, 2.601, 24.926], [2.993, 4.279, 18.556], [0.468, 8.398, 17.609], [8.651, 10.298, 24.989], [10.401, 5.371, 23.18], [6.966, 7.582, 20.756], [10.4, 9.15, 24.568], [3.618, 7.933, 20.827], [8.736, 5.889, 16.92], [5.151, 2.6, 24.927], [10.393, 2.646, 22.974], [8.902, 0.328, 19.494], [5.151, 5.04, 24.991], [6.76, 3.117, 20.981], [10.392, 7.898, 22.986], [8.648, 7.855, 24.947], [8.449, 9.121, 20.598], [6.899, 2.644, 22.973], [7.01, 3.632, 18.982], [8.65, 1.234, 23.458], [8.787, 9.729, 15.691], [5.153, 6.482, 23.469], [6.902, 3.893, 24.56], [10.185, 3.781, 16.386], [5.251, 1.395, 21.26], [3.426, 1.794, 19.171], [3.479, 6.115, 17.508], [3.401, 9.149, 24.564], [6.903, 5.369, 23.177], [1.652, 10.296, 24.986], [1.702, 0.618, 19.408], [5.15, 10.296, 24.987], [1.648, 7.854, 24.939], [8.652, 5.042, 24.993], [3.196, 3.14, 20.922], [4.925, 0.218, 19.655], [6.901, 9.148, 24.567], [3.12, 9.774, 20.068], [1.651, 6.484, 23.469], [6.902, 0.116, 23.173], [3.398, 7.894, 22.984], [8.82, 6.777, 21.381], [9.032, 5.788, 18.69], [7.02, 6.831, 12.446], [7.489, 5.439, 13.638], [10.313, 2.964, 17.944], [7.35, 9.092, 14.296], [8.999, 4.255, 14.291], [7.146, 8.51, 16.743], [6.89, 0.528, 16.003], [4.8, 10.115, 17.644], [3.605, 7.002, 19.19], [1.598, 10.138, 14.598], [9.784, 5.48, 15.444], [6.842, 0.85, 19.038], [5.084, 2.414, 17.264], [8.859, 6.682, 14.221], [7.911, 1.704, 13.76], [1.312, 0.696, 16.027], [8.276, 8.269, 12.827], [6.966, 2.32, 17.755], [3.262, 2.909, 17.342], [4.745, 7.571, 16.419], [1.334, 8.826, 12.14], [8.416, 4.185, 21.292], [8.824, 1.927, 17.871], [10.26, 8.007, 20.893], [1.749, 7.02, 17.151], [7.474, 2.912, 15.878], [10.01, 1.085, 15.57], [2.941, 4.799, 13.264], [5.481, 9.29, 16.18], [0.093, 2.74, 10.699], [9.344, 2.757, 15.222], [1.882, 1.436, 21.304], [10.189, 3.92, 9.557], [9.422, 2.774, 11.941], [0.921, 5.629, 14.828]]}, "structure_after_r2SCAN": {"cell_angstrom": [10.5, 10.5, 30.0], "elements": "O Si Si Si O O O Si O O O Si Si O Si O Si Si Si O Si O O Si O O O Si Si O O O O O Si O O Si O O Si O O O O Si O O Si O O O O Si O Si O O O Si Si O O Si O O O O O O O O O O O O O O O Hf O O O Hf O O O Hf O O Hf O Hf O O O O Hf O O O Hf O O Hf O O Hf Hf Hf O O O Hf O Hf O O O O O Hf Hf Hf Hf O O O Hf Hf O O Hf O O O Hf Hf Hf O Hf O O O Al O Ta Al O O O O O O O Al O O O O Al Ta Ta Ta O O O O Ta O O O O Ta Al Al O O O O", "tags": "001111000001101110010001101001100011101001111100110101001111100011011110122121111112121212212111211222211221211221212212121221111222122211212221111111111111111111111111111111111111", "positions_angstrom": [[3.377, 3.662, 5.684], [4.443, 4.417, 6.668], [7.027, 6.44, 8.842], [0.948, 10.008, 13.218], [6.688, 5.662, 15.139], [9.784, 7.611, 11.759], [4.053, 10.207, 8.133], [3.452, 9.07, 7.13], [10.32, 10.194, 5.498], [0.429, 7.787, 6.781], [9.6, 4.135, 6.996], [4.224, 1.212, 14.43], [5.34, 0.087, 9.006], [0.727, 4.237, 5.04], [7.012, 1.875, 14.908], [3.253, 4.431, 15.854], [0.798, 7.646, 11.248], [1.226, 7.245, 8.129], [0.24, 4.218, 8.114], [1.442, 6.186, 11.634], [5.361, 7.169, 6.612], [0.87, 9.965, 7.953], [9.397, 2.346, 5.007], [7.961, 9.17, 9.736], [0.598, 1.313, 9.835], [4.699, 8.564, 6.226], [9.146, 10.115, 9.163], [9.644, 3.925, 5.409], [10.428, 0.563, 8.628], [5.969, 1.598, 8.749], [8.028, 7.515, 9.545], [4.219, 6.012, 6.545], [7.773, 5.666, 7.64], [6.551, 6.678, 5.62], [1.995, 2.257, 12.866], [4.972, 3.207, 10.625], [1.8, 3.38, 11.591], [0.819, 9.331, 6.452], [5.612, 5.46, 17.597], [2.749, 7.837, 7.968], [1.814, 3.294, 5.887], [7.839, 9.404, 11.355], [3.483, 1.676, 13.062], [3.268, 1.609, 15.706], [5.533, 2.197, 14.432], [2.242, 4.628, 14.553], [6.019, 4.172, 6.275], [0.948, 5.666, 8.226], [5.785, 1.86, 10.369], [4.937, 0.467, 10.572], [9.992, 1.498, 7.374], [9.878, 9.67, 13.596], [1.41, 1.772, 5.476], [4.717, 4.476, 9.652], [2.364, 9.515, 6.002], [7.235, 5.285, 6.13], [4.806, 10.225, 14.629], [3.524, 5.226, 10.479], [0.84, 7.803, 9.641], [2.503, 5.002, 11.69], [8.03, 2.607, 12.268], [4.112, 3.984, 8.193], [5.928, 7.349, 8.14], [10.37, 1.303, 5.793], [7.168, 1.802, 11.183], [1.551, 3.13, 14.182], [1.483, 3.366, 7.485], [6.586, 9.588, 8.994], [1.015, 1.036, 12.521], [7.228, 3.973, 12.592], [6.11, 5.338, 9.66], [8.346, 4.826, 5.014], [1.876, 7.563, 21.203], [3.723, 5.615, 23.134], [10.722, 0.364, 23.131], [8.898, 1.788, 21.17], [7.222, 8.142, 22.944], [5.31, 4.217, 20.981], [10.254, 4.49, 19.022], [10.467, 3.488, 20.921], [5.538, 6.967, 21.368], [0.625, 9.849, 19.964], [5.859, 9.191, 20.284], [10.723, 4.141, 24.52], [10.459, 7.339, 19.109], [8.971, 2.847, 24.892], [1.812, 10.294, 17.46], [1.972, 1.478, 23.414], [1.842, 4.306, 21.046], [5.471, 8.1, 24.9], [3.723, 4.14, 24.517], [7.746, 6.734, 19.035], [5.474, 1.477, 23.414], [1.712, 2.302, 17.43], [0.328, 1.992, 19.471], [10.318, 8.409, 15.913], [3.721, 2.889, 22.931], [6.987, 6.603, 16.932], [9.534, 10.004, 17.757], [1.976, 5.288, 24.951], [3.722, 0.362, 23.128], [8.972, 6.733, 23.431], [1.972, 2.847, 24.885], [3.257, 4.447, 18.479], [0.779, 8.553, 17.557], [8.973, 10.544, 24.948], [10.723, 5.617, 23.139], [7.279, 7.804, 20.711], [10.721, 9.397, 24.527], [3.939, 8.144, 20.783], [9.028, 6.024, 16.899], [5.472, 2.846, 24.886], [10.715, 2.892, 22.933], [9.216, 0.521, 19.454], [5.473, 5.286, 24.95], [7.075, 3.354, 20.939], [10.713, 8.144, 22.945], [8.97, 8.101, 24.906], [8.772, 9.322, 20.565], [7.221, 2.89, 22.932], [7.316, 3.791, 18.936], [8.972, 1.48, 23.417], [9.04, 9.856, 15.698], [5.474, 6.729, 23.428], [7.224, 4.139, 24.519], [10.452, 3.931, 16.339], [5.566, 1.615, 21.184], [3.717, 1.973, 19.114], [3.773, 6.279, 17.491], [3.722, 9.396, 24.523], [7.224, 5.616, 23.136], [1.974, 10.542, 24.945], [2.012, 0.795, 19.376], [5.471, 10.542, 24.946], [1.97, 8.101, 24.898], [8.974, 5.288, 24.952], [3.525, 3.335, 20.863], [5.239, 0.411, 19.571], [7.222, 9.395, 24.526], [3.438, 9.978, 20.035], [1.972, 6.73, 23.428], [7.223, 0.362, 23.131], [3.72, 8.14, 22.943], [9.131, 6.998, 21.352], [9.348, 5.965, 18.661], [7.147, 6.938, 12.528], [7.703, 5.512, 13.645], [10.617, 3.141, 17.901], [7.507, 9.2, 14.365], [9.265, 4.362, 14.243], [7.444, 8.652, 16.777], [7.154, 0.674, 16.007], [5.108, 10.221, 17.58], [3.876, 7.195, 19.159], [1.796, 10.232, 14.572], [10.036, 5.605, 15.396], [7.163, 0.99, 18.973], [5.372, 2.551, 17.241], [9.065, 6.786, 14.211], [8.081, 1.739, 13.704], [1.572, 0.836, 15.981], [8.401, 8.377, 12.845], [7.266, 2.474, 17.708], [3.537, 3.065, 17.277], [5.052, 7.682, 16.358], [1.46, 8.896, 12.118], [8.751, 4.401, 21.233], [9.127, 2.116, 17.836], [10.578, 8.197, 20.851], [2.067, 7.204, 17.078], [7.753, 3.032, 15.821], [10.269, 1.229, 15.541], [3.13, 4.899, 13.188], [5.79, 9.4, 16.1], [0.221, 2.737, 10.688], [9.61, 2.888, 15.203], [2.183, 1.647, 21.264], [10.223, 3.898, 9.563], [9.546, 2.778, 11.914], [1.177, 5.755, 14.798]]}, "run_times": ["melt and quench of 2 cells with the learned potential PET-MAD, 64 runs (180 atoms): 3,320 to 6,117 s each on 4 vCPUs (AMD EPYC, Intel Xeon).", "r²SCAN relaxation, 128 runs (180 atoms): 128 to 906 s each on 16 vCPUs (AMD EPYC, Intel Xeon).", "HSE06 single point, 4 runs (180 atoms): 454 to 671 s each on 16 vCPUs (AMD EPYC)."]}